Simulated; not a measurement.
{"formula": "LaRuSb2", "space_group": "P4/nmm", "property": "plasma frequency and Fermi velocity", "method": {"name": "r²SCAN+rVV10", "program": "The DFT code and BoltzTraP2 26.3.1", "known_error": "In our tests on 28 metals, its plasma frequencies missed the measured ones by 13% in the median and were mostly too high, most of all in the magnets Fe and FeSn, at 1.7 and 2.6 times the measured."}, "notes": ["BoltzTraP2 interpolated the bands from 1672 irreducible k-points. The sums over the Fermi surface are at 300 K, without spin–orbit coupling. The plasma frequency is Drude's, unscreened. All electrons are taken to have one mean free path λ, which isn't calculated. Correlations that make electrons heavier are left out."], "values": {"plasma_frequency_eV": 3.92, "rms_fermi_velocity_1e5_m_per_s": 5.96, "resistivity_times_mean_free_path_1e-16_ohm_m2": 21.5, "lowest_plasma_frequency_eV": 2.2, "highest_plasma_frequency_eV": 4.54, "resistivity_times_mean_free_path_along_best_axis_1e-16_ohm_m2": 17.1, "resistivity_times_mean_free_path_along_worst_axis_1e-16_ohm_m2": 44.3}, "structure": {"origin_choice": 2, "cell": {"a": 4.428, "c": 10.21}, "sites": [["La", "2c", 0.25, 0.25, 0.2482], ["Ru", "2a", 0.75, 0.25, 0], ["Sb", "2b", 0.75, 0.25, 0.5], ["Sb", "2c", 0.25, 0.25, 0.8644]], "relaxed_in": "r²SCAN+rVV10", "starting_structure": "a calculated one from the Alexandria database"}, "ground_state": {"method": "r²SCAN+rVV10", "program": "dft", "energy_above_hull_meV_per_atom": 63, "magnetic_order": "none"}, "notes_on_the_results": {"notes": ["The plasma frequency is 4.54 eV in the ab plane and 2.20 along c, with a root mean square of 3.92. On their own k-mesh, these sums have 0.41 states per eV and atom at the Fermi level.", "The resistivity times λ is 17.1 × 10⁻¹⁶ Ω m² in the ab plane and 44.3 along c, with a harmonic mean of 21.5."]}, "run_times": {"this_property": ["r²SCAN+rVV10 single point with band energies (8 atoms, 256 k-points, bands at 50 k-points): 20 s on 4 vCPUs (AMD EPYC).", "r²SCAN+rVV10 single point with band energies, 8 runs (8 atoms, 256 k-points): from 10 s (bands at 115 k-points) to 37 s (bands at 1,672 k-points) on 16 vCPUs (AMD EPYC), summing to 2.3 min.", "BoltzTraP2, band interpolation and Boltzmann transport, 5 runs (8 atoms): from 3 s (6 bands, 50 irreducible k-points) to 24 s (7 bands, 1,672 irreducible k-points) on 4 vCPUs (AMD EPYC), summing to 47 s.", "Together these used 41 vCPU-minutes."]}}